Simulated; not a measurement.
{"material": "amorphous Mg₀.₇Ta₀.₃O₁.₄₅ on monolayer MoS₂", "family": "amorphous insulators on monolayer channels", "design": {"channel": "MoS2", "host": "Mg", "guest": "Ta", "share": 0.3, "nitrogen": 0}, "what": "one periodic stack of amorphous Mg₀.₇Ta₀.₃O₁.₄₅ and monolayer MoS₂, with two interfaces", "formula": "Mg37Mo12Ta16H8O81S24", "method": "A stack is periodic, with one perfect trigonal prismatic sheet of 12 formula units between the two faces of a film of the insulator. The film was melted and quenched alone by the learned potential PET-MAD, with every mass set to 25 u, and four hydrogens on each face, which extra anions balance (two H₂O in an oxide). Restraints kept it within 21 Å, the anions apart, and each hydrogen on an anion near its face. That potential, with D3's dispersion, laid the sheet on the film and set the stack's height. Then r²SCAN+rVV10 relaxed its atoms for up to about eight steps at Γ, and r²SCAN at one other k-point lined up the sheet and the film's middle by the potentials at their atoms. The insulator's edges are medians over 6 cells of the glass alone, which PET-MAD quenched and r²SCAN relaxed. They are from PBE0 with 1/ε∞ of exact exchange, in one snapshot of PET-MAD's zero-point and 300 K vibrations. The sheet is cut from the 2H crystal, as r²SCAN+rVV10 relaxes that. Its edges are the free sheet's in HSE06, each moved as spin–orbit coupling moves r²SCAN's. The code is our DFT code, but for the crystal, the spin–orbit shifts and the glass's ε∞, which are VASP's.", "check_against_measurements": {"summary": "This method failed its check, against 20 barriers for holes by photoemission on MoS₂ and WS₂ of one or more layers. A change of insulator was 1.31 eV off (root mean square), where 0.5 was allowed and predicting no change gives 1.28. The values were 1.0 eV off, and the worst, one each of TiO₂ and ZnO, 2.5 eV. Three changes of channel on silica were 0.95 eV off, against 0.57. Six conduction edges by internal photoemission were from 0.4 eV too low to 1.4 eV too high. These figures are from before hydrogen was tethered to the anions in the melt. The channel's gap, which the barrier for electrons subtracts, is unchecked, as are the density, the permittivity and the bonds.", "properties": {}}, "caveats": ["The barriers rest on the dipoles of the film's faces, which the potential and the assumed amount of hydrogen set, and the standard errors leave that out. The potential feels no long-range field, and nothing keeps a film unpolarised. So a stack's barriers are for the film's middle, between faces whose own can differ by 2 eV. An insulator that is grown on a sheet may meet it quite differently, and its screening of the sheet's gap isn't included.", "A stack has a gap if r²SCAN gives it over 0.3 eV at its one k-point. The others are averaged in, and the mean is unsound if they are the majority.", "By our own rule, a cell is partly crystallised if its cations' strongest Bragg peak is over half a perfect crystal's. Glassy ones have 0.15 to 0.4 of it, and some lie between.", "The hybrid's gaps of these glasses can miss those of real films by about 2 eV either way. Silica's is 9.9 eV against a measured 8.9 (Afanas'ev and Stesmans, 2000).", "The quick quench leaves defects in some films, such as molecules of water, or silicon with under four anions."], "this_stack": {"electron_barrier_ev": 2.958, "hole_barrier_ev": 1.197, "r2scan_gap_at_one_k_point_ev": 1.961}, "mean_of_all_stacks": {"electron_barrier_ev": 2.733, "hole_barrier_ev": 1.422, "percent_with_a_gap": 100.0}, "partly_crystallised": false, "strongest_bragg_peak_of_the_cations": 0.225, "closest_pair_across_without_hydrogen": {"atoms": "S–O", "angstrom": 2.87}, "hydrogens_on_no_anion": 0, "oxygens_with_two_or_more_hydrogens": 1, "quench_ps": 15.3, "structure_from_learned_potential": {"lattice_angstrom": [[11.0, 0.0, 0.0], [-5.5, 9.526, 0.0], [0.0, 0.0, 25.193]], "sites_fractional": [["Mo", 0.1532, 0.6509, 0.0627], ["S", 0.8207, 0.318, 0.0009], ["S", 0.8217, 0.319, 0.1245], ["Mo", 0.3211, 0.9853, 0.063], ["S", 0.9882, 0.6524, 0.0011], ["S", 0.988, 0.6511, 0.1249], ["Mo", 0.1529, 0.1506, 0.062], ["S", 0.8192, 0.818, 0.0031], ["S", 0.8201, 0.8183, 0.1249], ["Mo", 0.3194, 0.4843, 0.0624], ["S", 0.986, 0.1507, 0.0008], ["S", 0.9881, 0.1522, 0.1241], ["Mo", 0.4873, 0.8191, 0.0631], ["S", 0.1531, 0.4847, 0.0007], ["S", 0.1533, 0.4844, 0.1243], ["Mo", 0.487, 0.3172, 0.0621], ["S", 0.1543, 0.984, 0.0011], ["S", 0.1549, 0.9864, 0.1244], ["Mo", 0.6532, 0.6511, 0.0632], ["S", 0.3201, 0.318, 0.0003], ["S", 0.3183, 0.3167, 0.1233], ["Mo", 0.8206, 0.9863, 0.0634], ["S", 0.4875, 0.6522, 0.0012], ["S", 0.4859, 0.6515, 0.1244], ["Mo", 0.6544, 0.1524, 0.0631], ["S", 0.3207, 0.8184, 0.0013], ["S", 0.3189, 0.817, 0.1243], ["Mo", 0.8231, 0.485, 0.0624], ["S", 0.4879, 0.1509, 0.001], ["S", 0.4873, 0.1526, 0.1245], ["Mo", 0.9882, 0.818, 0.0634], ["S", 0.6553, 0.4858, 0.0008], ["S", 0.657, 0.4846, 0.1229], ["Mo", 0.9867, 0.3176, 0.0626], ["S", 0.6544, 0.9863, 0.0017], ["S", 0.6543, 0.9861, 0.1249], ["O", 0.0637, 0.3732, 0.3452], ["Mg", 0.8459, 0.9438, 0.4539], ["O", 0.4805, 0.2734, 0.646], ["O", 0.8519, 0.0695, 0.6154], ["O", 0.1293, 0.2156, 0.7306], ["Ta", 0.5005, 0.5741, 0.7726], ["O", 0.1568, 0.3613, 0.4532], ["O", 0.1653, 0.5556, 0.7223], ["Mg", 0.7833, 0.8457, 0.8437], ["O", 0.9762, 0.1108, 0.5078], ["Mg", 0.0544, 0.8155, 0.8558], ["O", 0.2678, 0.6264, 0.3801], ["O", 0.597, 0.2017, 0.7281], ["Ta", 0.043, 0.5442, 0.6636], ["O", 0.4639, 0.8771, 0.3787], ["Mg", 0.9085, 0.1749, 0.3568], ["Mg", 0.1546, 0.1481, 0.4716], ["Ta", 0.9113, 0.5441, 0.8098], ["O", 0.9359, 0.8755, 0.8892], ["O", 0.5274, 0.2536, 0.546], ["O", 0.7942, 0.2359, 0.5265], ["O", 0.1992, 0.1622, 0.6292], ["O", 0.3888, 0.467, 0.6361], ["O", 0.5151, 0.9194, 0.5524], ["Ta", 0.9771, 0.2811, 0.4925], ["O", 0.74, 0.8242, 0.5126], ["O", 0.0265, 0.9404, 0.4529], ["O", 0.7384, 0.1846, 0.8709], ["O", 0.5677, 0.1315, 0.4496], ["O", 0.0707, 0.7312, 0.6602], ["Ta", 0.272, 0.4985, 0.328], ["Mg", 0.5845, 0.1094, 0.5268], ["Mg", 0.3537, 0.7093, 0.6895], ["Ta", 0.5805, 0.6042, 0.6413], ["O", 0.3287, 0.0133, 0.6101], ["Mg", 0.7296, 0.6413, 0.517], ["O", 0.4407, 0.6516, 0.2963], ["O", 0.3384, 0.2616, 0.4365], ["Mg", 0.865, 0.2643, 0.6038], ["O", 0.7368, 0.4224, 0.3942], ["Mg", 0.6401, 0.0447, 0.3986], ["O", 0.468, 0.9124, 0.661], ["O", 0.5779, 0.505, 0.4707], ["Mg", 0.3786, 0.1001, 0.4348], ["O", 0.1611, 0.7469, 0.5406], ["O", 0.3277, 0.0176, 0.3616], ["O", 0.3187, 0.0258, 0.7195], ["Ta", 0.6879, 0.2015, 0.7967], ["Mg", 0.5488, 0.7716, 0.5311], ["Mg", 0.3424, 0.7379, 0.2574], ["Ta", 0.8599, 0.8512, 0.3422], ["O", 0.6139, 0.472, 0.3154], ["O", 0.9889, 0.051, 0.3457], ["Mg", 0.8833, 0.9587, 0.5632], ["Mg", 0.3247, 0.8254, 0.5869], ["O", 0.5449, 0.2219, 0.2835], ["Mg", 0.002, 0.5516, 0.537], ["O", 0.2544, 0.0641, 0.5164], ["Ta", 0.2704, 0.8252, 0.3782], ["O", 0.4646, 0.3965, 0.747], ["O", 0.661, 0.6668, 0.812], ["O", 0.8779, 0.4649, 0.282], ["Mg", 0.7527, 0.3006, 0.4492], ["O", 0.392, 0.5859, 0.5135], ["Mg", 0.3739, 0.0222, 0.2848], ["Mg", 0.6742, 0.373, 0.5988], ["O", 0.7039, 0.5959, 0.6936], ["O", 0.8335, 0.1994, 0.7661], ["Ta", 0.3248, 0.9374, 0.788], ["Mg", 0.4344, 0.3168, 0.2747], ["Mg", 0.2664, 0.4858, 0.5772], ["O", 0.264, 0.1161, 0.2542], ["Ta", 0.7087, 0.3501, 0.3203], ["Mg", 0.0294, 0.3489, 0.7452], ["O", 0.9302, 0.6074, 0.8764], ["O", 0.0011, 0.9231, 0.6973], ["O", 0.5071, 0.6717, 0.7098], ["Ta", 0.4792, 0.0906, 0.6667], ["O", 0.9161, 0.669, 0.4972], ["O", 0.4529, 0.9324, 0.2382], ["Mg", 0.1289, 0.9316, 0.6382], ["O", 0.9874, 0.2033, 0.2568], ["O", 0.0653, 0.3922, 0.5545], ["Mg", 0.6426, 0.967, 0.6183], ["Ta", 0.0633, 0.0312, 0.7589], ["O", 0.2361, 0.874, 0.4479], ["O", 0.6614, 0.5485, 0.5866], ["Mg", 0.5488, 0.7634, 0.3611], ["Mg", 0.5901, 0.6112, 0.2706], ["O", 0.6569, 0.9111, 0.8736], ["O", 0.3542, 0.8064, 0.7554], ["Mg", 0.8985, 0.6106, 0.4224], ["O", 0.2353, 0.629, 0.6226], ["O", 0.8536, 0.1874, 0.4302], ["Mg", 0.6523, 0.4082, 0.726], ["O", 0.0593, 0.6625, 0.3789], ["O", 0.6105, 0.7687, 0.6101], ["Ta", 0.0902, 0.854, 0.5059], ["O", 0.7313, 0.9208, 0.3914], ["O", 0.0313, 0.4702, 0.8102], ["O", 0.2337, 0.8027, 0.2996], ["Mg", 0.0284, 0.6707, 0.3017], ["Ta", 0.3859, 0.4465, 0.4628], ["O", 0.7424, 0.2021, 0.34], ["Mg", 0.6194, 0.5208, 0.3911], ["O", 0.6505, 0.1687, 0.6237], ["Mg", 0.0826, 0.4984, 0.406], ["O", 0.8895, 0.5024, 0.717], ["O", 0.1777, 0.9983, 0.8073], ["O", 0.0199, 0.8941, 0.5699], ["Mg", 0.2272, 0.6304, 0.7989], ["O", 0.0031, 0.3379, 0.6646], ["O", 0.2877, 0.3385, 0.3126], ["O", 0.3053, 0.3243, 0.5362], ["O", 0.4424, 0.542, 0.3932], ["O", 0.3568, 0.5631, 0.8119], ["O", 0.5036, 0.0479, 0.8177], ["O", 0.9559, 0.4552, 0.465], ["O", 0.7967, 0.7079, 0.3957], ["O", 0.2191, 0.7947, 0.8387], ["O", 0.9059, 0.9873, 0.7935], ["O", 0.9686, 0.7252, 0.7818], ["O", 0.9581, 0.798, 0.2989], ["O", 0.4838, 0.463, 0.2214], ["Ta", 0.3464, 0.1979, 0.5726], ["Mg", 0.3293, 0.2982, 0.6867], ["O", 0.8911, 0.4663, 0.6052], ["O", 0.1905, 0.5386, 0.266], ["Mg", 0.0009, 0.3838, 0.2709], ["O", 0.7176, 0.3894, 0.8032], ["O", 0.7061, 0.7963, 0.2988], ["Mg", 0.9118, 0.7051, 0.7065], ["Mg", 0.0286, 0.1708, 0.6545], ["Mg", 0.1271, 0.1566, 0.2914], ["H", 0.2441, 0.0913, 0.2173], ["H", 0.539, 0.9839, 0.2189], ["H", 0.5227, 0.4546, 0.1885], ["H", 0.9369, 0.1481, 0.2265], ["H", 0.6853, 0.0117, 0.8775], ["H", 0.8333, 0.24, 0.8837], ["H", 0.9073, 0.8324, 0.9236], ["H", 0.5561, 0.8585, 0.8744]]}, "structure_after_r2scan": {"lattice_angstrom": [[11.0, 0.0, 0.0], [-5.5, 9.526, 0.0], [0.0, 0.0, 25.193]], "sites_fractional": [["Mo", 0.1272, 0.5839, 0.0629], ["S", 0.795, 0.2509, 0.0009], ["S", 0.7946, 0.2513, 0.125], ["Mo", 0.2943, 0.9177, 0.0629], ["S", 0.9616, 0.5846, 0.0007], ["S", 0.961, 0.5838, 0.1251], ["Mo", 0.1272, 0.0841, 0.0624], ["S", 0.7931, 0.75, 0.0017], ["S", 0.7927, 0.7496, 0.125], ["Mo", 0.2939, 0.418, 0.0624], ["S", 0.9602, 0.084, 0.0007], ["S", 0.9612, 0.0839, 0.125], ["Mo", 0.4606, 0.7515, 0.0623], ["S", 0.1265, 0.4172, 0.0007], ["S", 0.1277, 0.4173, 0.125], ["Mo", 0.4602, 0.2503, 0.0617], ["S", 0.1273, 0.9166, 0.0008], ["S", 0.1277, 0.9179, 0.1249], ["Mo", 0.6261, 0.5837, 0.0625], ["S", 0.2932, 0.2508, 0.0001], ["S", 0.2945, 0.2515, 0.1241], ["Mo", 0.7941, 0.9177, 0.063], ["S", 0.4602, 0.5846, 0.0002], ["S", 0.4596, 0.5857, 0.1239], ["Mo", 0.6273, 0.0849, 0.0629], ["S", 0.2934, 0.7508, 0.0006], ["S", 0.2939, 0.7503, 0.1249], ["Mo", 0.7957, 0.418, 0.0624], ["S", 0.4606, 0.0832, 0.0003], ["S", 0.4603, 0.0855, 0.1244], ["Mo", 0.9607, 0.7501, 0.0631], ["S", 0.6283, 0.4178, 0.0001], ["S", 0.6283, 0.4162, 0.1229], ["Mo", 0.9609, 0.2505, 0.0631], ["S", 0.628, 0.9187, 0.001], ["S", 0.6272, 0.9178, 0.1248], ["O", 0.0706, 0.394, 0.3467], ["Mg", 0.8534, 0.9821, 0.4545], ["O", 0.4877, 0.2929, 0.645], ["O", 0.8609, 0.091, 0.616], ["O", 0.1418, 0.2374, 0.7306], ["Ta", 0.5124, 0.5951, 0.7718], ["O", 0.1644, 0.3863, 0.4525], ["O", 0.1743, 0.5788, 0.7228], ["Mg", 0.7941, 0.8688, 0.842], ["O", 0.9932, 0.1367, 0.5111], ["Mg", 0.0654, 0.8415, 0.856], ["O", 0.281, 0.6477, 0.3775], ["O", 0.6059, 0.2238, 0.7283], ["Ta", 0.0537, 0.5674, 0.6634], ["O", 0.4681, 0.8986, 0.37], ["Mg", 0.92, 0.1971, 0.357], ["Mg", 0.1618, 0.1635, 0.4709], ["Ta", 0.9228, 0.5698, 0.8096], ["O", 0.9366, 0.8885, 0.892], ["O", 0.5349, 0.2717, 0.5453], ["O", 0.8022, 0.2564, 0.5262], ["O", 0.2081, 0.1828, 0.6284], ["O", 0.3977, 0.4886, 0.6356], ["O", 0.523, 0.9394, 0.5532], ["Ta", 0.9872, 0.3015, 0.4937], ["O", 0.7503, 0.8508, 0.5126], ["O", 0.0279, 0.9574, 0.4538], ["O", 0.7512, 0.2047, 0.8706], ["O", 0.5723, 0.1407, 0.4485], ["O", 0.0802, 0.7533, 0.6602], ["Ta", 0.276, 0.5085, 0.3273], ["Mg", 0.5913, 0.1276, 0.5265], ["Mg", 0.3636, 0.7324, 0.6905], ["Ta", 0.5897, 0.625, 0.6406], ["O", 0.3369, 0.0331, 0.6101], ["Mg", 0.7388, 0.6665, 0.5149], ["O", 0.4423, 0.6592, 0.2932], ["O", 0.3451, 0.2789, 0.4365], ["Mg", 0.8718, 0.2842, 0.6049], ["O", 0.737, 0.4292, 0.3941], ["Mg", 0.6432, 0.0522, 0.3973], ["O", 0.4773, 0.9346, 0.6621], ["O", 0.5849, 0.5247, 0.4705], ["Mg", 0.3844, 0.1155, 0.4336], ["O", 0.1682, 0.7648, 0.5398], ["O", 0.3255, 0.0337, 0.3596], ["O", 0.3268, 0.0484, 0.7204], ["Ta", 0.6974, 0.2245, 0.7966], ["Mg", 0.5575, 0.7932, 0.5306], ["Mg", 0.3399, 0.7455, 0.2568], ["Ta", 0.8574, 0.8607, 0.3461], ["O", 0.613, 0.4778, 0.3161], ["O", 0.9875, 0.0621, 0.3521], ["Mg", 0.8936, 0.9798, 0.5639], ["Mg", 0.3319, 0.8462, 0.5864], ["O", 0.5494, 0.2301, 0.2822], ["Mg", 0.0068, 0.5701, 0.5366], ["O", 0.2617, 0.0808, 0.5157], ["Ta", 0.273, 0.8423, 0.3758], ["O", 0.4766, 0.4179, 0.7462], ["O", 0.6745, 0.6889, 0.8104], ["O", 0.8792, 0.4783, 0.2823], ["Mg", 0.7585, 0.3074, 0.4471], ["O", 0.4004, 0.6063, 0.5133], ["Mg", 0.3774, 0.0312, 0.2831], ["Mg", 0.6821, 0.3941, 0.5971], ["O", 0.7136, 0.6181, 0.6931], ["O", 0.8434, 0.2231, 0.766], ["Ta", 0.3352, 0.9607, 0.7889], ["Mg", 0.4338, 0.3227, 0.276], ["Mg", 0.2753, 0.5067, 0.5773], ["O", 0.265, 0.124, 0.2546], ["Ta", 0.7105, 0.3604, 0.3202], ["Mg", 0.0392, 0.3729, 0.7459], ["O", 0.938, 0.633, 0.8764], ["O", 0.0109, 0.946, 0.6973], ["O", 0.5157, 0.6921, 0.7097], ["Ta", 0.488, 0.1125, 0.6668], ["O", 0.9225, 0.6845, 0.4967], ["O", 0.4509, 0.9383, 0.2339], ["Mg", 0.1368, 0.9521, 0.6377], ["O", 0.9816, 0.2087, 0.2644], ["O", 0.0737, 0.4156, 0.5545], ["Mg", 0.6511, 0.9877, 0.6189], ["Ta", 0.0782, 0.0536, 0.7589], ["O", 0.2412, 0.8899, 0.4464], ["O", 0.6693, 0.5702, 0.5852], ["Mg", 0.5414, 0.7699, 0.3608], ["Mg", 0.5923, 0.6184, 0.2712], ["O", 0.663, 0.9307, 0.8697], ["O", 0.3657, 0.8301, 0.7564], ["Mg", 0.9026, 0.6148, 0.4231], ["O", 0.2439, 0.6506, 0.6232], ["O", 0.8598, 0.1877, 0.4322], ["Mg", 0.6662, 0.4316, 0.7259], ["O", 0.0655, 0.6769, 0.3788], ["O", 0.6192, 0.79, 0.6102], ["Ta", 0.095, 0.8711, 0.5052], ["O", 0.7228, 0.9173, 0.394], ["O", 0.043, 0.4964, 0.8118], ["O", 0.2321, 0.8145, 0.2974], ["Mg", 0.0256, 0.6881, 0.3027], ["Ta", 0.393, 0.4642, 0.4635], ["O", 0.7494, 0.2162, 0.3417], ["Mg", 0.6218, 0.5304, 0.3914], ["O", 0.659, 0.1897, 0.6238], ["Mg", 0.1001, 0.5209, 0.4079], ["O", 0.9, 0.5267, 0.7189], ["O", 0.1905, 0.0236, 0.8097], ["O", 0.0275, 0.9119, 0.5697], ["Mg", 0.2395, 0.6543, 0.7995], ["O", 0.013, 0.3602, 0.6651], ["O", 0.2857, 0.3447, 0.3124], ["O", 0.3144, 0.3445, 0.5353], ["O", 0.4442, 0.5523, 0.3915], ["O", 0.3684, 0.5842, 0.811], ["O", 0.5133, 0.0722, 0.8191], ["O", 0.9593, 0.4685, 0.4628], ["O", 0.8029, 0.7104, 0.3949], ["O", 0.2297, 0.8181, 0.8399], ["O", 0.9234, 0.0143, 0.7946], ["O", 0.9819, 0.753, 0.7819], ["O", 0.9647, 0.8233, 0.2999], ["O", 0.4955, 0.4677, 0.22], ["Ta", 0.3537, 0.2157, 0.5717], ["Mg", 0.3399, 0.3197, 0.6859], ["O", 0.8996, 0.4871, 0.606], ["O", 0.1934, 0.5449, 0.264], ["Mg", 0.0033, 0.3967, 0.2724], ["O", 0.7292, 0.4122, 0.8038], ["O", 0.7068, 0.8029, 0.3004], ["Mg", 0.9219, 0.729, 0.7068], ["Mg", 0.0382, 0.1922, 0.6551], ["Mg", 0.1265, 0.1553, 0.2964], ["H", 0.243, 0.1039, 0.2176], ["H", 0.5458, 0.9899, 0.2217], ["H", 0.5549, 0.4536, 0.1957], ["H", 0.9103, 0.1365, 0.2426], ["H", 0.6915, 0.0316, 0.8742], ["H", 0.8503, 0.2535, 0.8786], ["H", 0.8954, 0.8166, 0.9188], ["H", 0.5629, 0.8805, 0.8642]]}, "definitions": "The barrier for holes is the channel's valence edge less the insulator's, and that for electrons is the insulator's conduction edge less the channel's. By our own rule, the glass's valence edge passes over one filled level for every 20 anions, which in oxides usually puts it 0.2 to 0.7 eV under the highest, and with nitrogen can put it further. Its conduction edge passes over up to as many empty levels that are spread over fewer than ten atoms.", "run_times": ["r²SCAN and HSE06 on the channel in our DFT code, 2 runs (3 to 12 atoms): 8 to 30 s each on 16 vCPUs (AMD EPYC, Intel Xeon).", "melt, quench and vibrations of the glass with PET-MAD, 6 runs (115 atoms): 2,219 to 2,625 s each on 4 vCPUs (AMD EPYC).", "r²SCAN relaxation of the glass in our DFT code, 6 runs (115 atoms): 159 to 523 s each on 16 vCPUs (AMD EPYC).", "levels of the glass in our DFT code, once with HSE06 and twice with dielectric-dependent PBE0, 6 runs (115 atoms): 299 to 588 s each on 16 vCPUs (AMD EPYC).", "melt and quench of the film with PET-MAD, 16 runs (142 atoms): 859 to 3,323 s each on 4 vCPUs (AMD EPYC, Intel Xeon).", "relaxation of the sheet on the film with PET-MAD and D3, 16 runs (178 atoms): 377 to 754 s each on 4 vCPUs (AMD EPYC, Intel Xeon).", "r²SCAN+rVV10 relaxation of the stack in our DFT code, 16 runs (178 atoms): 63 to 123 s each on 16 vCPUs (AMD EPYC)."]}